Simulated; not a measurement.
{"formula": "ScSnNbO6", "space_group": "P4_2nm", "property": "refractive index and optical absorption", "method": {"name": "r²SCAN by independent particles, moved to HSE06's gap, without excitons, local fields, phonons or spin–orbit coupling", "program": "dft", "known_error": "In our tests on 54 crystals with direct gaps over 1.2 eV, it missed the refractive index measured below the gap by 3% on average, while Abbe numbers were about a quarter too high, and absorption near the edge was often only half the measured."}, "notes": ["The onsets share the error of HSE06's gap. In our tests on 25 oxides of early transition metals to which it gave 2 to 4 eV, HSE06 missed the measured gap, mostly an edge of absorption, by 0.4 eV on average, and was usually too wide.", "The remaining notes are on the crystal's structure and ground state.", "The gap in r²SCAN is typically 20 to 30% too narrow, by our tests."], "structure": {"cell": {"a": 4.772, "c": 9.456}, "sites": [["Sc", "2a", 0, 0, 0], ["Sn", "2a", 0, 0, 0.3318], ["Nb", "2a", 0, 0, 0.668], ["O", "4c", 0.1896, 0.1896, 0.5033], ["O", "4c", 0.1944, 0.1944, 0.8227], ["O", "4c", 0.2032, 0.2032, 0.1692]], "relaxed_in": "r²SCAN", "starting_structure": "a calculated one from the Alexandria database"}, "values": {"refractive_index_at_long_wavelengths": 2.11, "electronic_permittivity": 4.45, "refractive_index_at_589_nm": 2.17, "refractive_index_at_589_nm_by_polarisation": {"across c": 2.12, "along c": 2.24}, "birefringence_at_long_wavelengths": 0.115, "birefringence_at_589_nm": 0.12, "abbe_number": 28, "onset_of_direct_absorption_at_1_per_μm_eV": 4.51, "onset_above_band_gap_eV": 0.76, "onset_of_direct_absorption_at_10_per_μm_eV": 5.15, "direct_absorption_at_589_nm_per_μm": 0, "efficiency_of_an_ideal_solar_cell_0.5_μm_thick_by_direct_absorption_percent": 0.0}, "ground_state": {"method": "r²SCAN", "program": "dft", "energy_above_hull_meV_per_atom": 47, "magnetic_order": "none"}, "notes_on_the_results": {"notes": ["Every transition is moved up by 1.07 eV, which makes the least direct gap 3.75 eV, as in HSE06. That is also its band gap.", "The transition across r²SCAN's least direct gap, at Γ, is forbidden or nearly so: its Kane energy 2|p|²/m is under 0.01 eV. The first transition at that point whose mean Kane energy is 1 eV or more lies 2.13 eV higher.", "Direct absorption that is under 1 per μm, but can still matter in a thick piece, begins at the least direct gap of 3.75 eV.", "Some polarisation reaches 1 per μm at 4.46 eV, and at 4.84 eV all of them do, a spread of 0.38 eV. By axis, it is first reached at 4.46 eV across c and 4.84 eV along c.", "Up to 11 eV, the mean ε₂, smoothed, has peaks of 8.8 at 6.0 eV, 4.7 at 7.5 eV and 5.0 at 10.1 eV."]}, "run_times": {"this_property": ["HSE06 single point with band energies (18 atoms, 75 k-points, bands at 3 k-points): 75 s on 16 vCPUs (AMD EPYC).", "r²SCAN single point with independent-particle optics, 2 runs (18 atoms, 72 k-points): 23 s (1 k-point for the optics, 48 empty bands) and 4.0 min (70 empty bands) on 4 vCPUs (AMD EPYC).", "Together these used 38 vCPU-minutes."]}}